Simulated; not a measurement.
{"title": "Diffusion of Zn through NbSi₂, by Si vacancies", "series": ["Guests in NbSi₂, on the Si site", "Zn in silicides, on a non-metal's site"], "method": "Plane-wave PAW DFT in our DFT code, in a neutral periodic cell of the ideal crystal, of fixed size, at 0 K, with no zero-point energy or spin–orbit coupling. The learned potential PET-OMat-S 1.0 proposed starting structures, and gives none of the values. r²SCAN relaxed them with quicker settings: a 2×2×2 k-mesh, a smearing of 0.2 eV, coarser grids, larger cores for a host's late metals, and plane waves that fade out around 390 eV. r²SCAN's energies are single points at those structures, on a 5×5×5 mesh (interpolated from a coarser one) with that cutoff at 390 eV and a search for lower electronic and magnetic states, and are extrapolated from a smearing of 0.1 eV to none. PBEsol, RPBE and optB86b-vdW gave single points on the coarse mesh, with spin only where r²SCAN has moments and with those structures stretched to each one's own lattice, and take r²SCAN's correction for the mesh.", "search": "The potential found 28 forms and tried 80 paths between them. r²SCAN then made 18 relaxations, screened the saddles that could matter by single points, and made 12 climbing-image elastic bands, from bent starts. No saddle's vibrations were calculated. The search allows one vacancy, within 5.5 Å of the guest, and at most one host atom on a wrong site, so it leaves out clusters of vacancies. This is diffusion through the perfect lattice, while in a real film grain boundaries are often much faster.", "definitions": "The migration barrier is the highest saddle of the lowest path found on which the guest can travel without end, over the defect's lowest form. The pair has to travel as a whole, so the vacancy must also get round the guest, or leave it and come back. A binding energy is positive where the two attract. The activation energies are the highest saddle over the lone guest on its site, with and without the cost of making the vacancy, and hold at low temperature while few guests are paired. But where a vacancy costs less than the binding energy, most guests on these sites are paired in equilibrium, so the one with equilibrium vacancies counts from the pair, and equals the migration barrier. Clusters aren't allowed for. A guest that prefers another sort of site has to pay that difference too. A removed host atom goes to a reservoir at either of two limits. Each is where the host meets that pure element (body-centred cubic Nb; diamond-cubic Si) or, if that comes first, where the other element's vacancies cost nothing. Each method has its own limits, which are named as in r²SCAN. These are outer bounds, which ignore antisites, the host's other compounds and any that the guest would form. A relaxation volume is by how much the defect would swell the crystal at a fixed shape (which the bulk modulus also assumes), and directions are on the conventional cell's three axes.", "known_errors": "Against measurements, the main method's activation energies with equilibrium vacancies, taken at a pure element's chemical potential or midway between the two and not at these records' narrower limits, were 51% off on average (2.25 eV, and at worst 101% too high, for Mo in MoSi₂) for 10 cases in TiC, ZrC, NbC, NiAl, MoSi₂, TiSi₂, CoSi₂ and TiN, and 9 were too high. That misses our mark for the values. The other functionals erred alike. The cell's size and the search's limits explain a part. The rest, which wasn't tested, is probably that real samples are off stoichiometry, and diffuse by clusters of defects or along boundaries. So diffusion in a real film may be many decades faster. The barrier wasn't checked apart from the other terms. In tests, a final mesh 1.6 times as dense moved 9 barriers by 0.01 eV on average (0.4% of their size, and 0.03 eV at most), and 21 vacancies' formation energies by 0.03 eV on average (1.4% of their size, and 0.13 eV at most). Cells of twice the size moved 14 barriers by 0.09 eV on average (3.0% of their size, and 0.39 eV at most), and 12 vacancies' formation energies by 0.07 eV on average (2.3% of their size, and 0.29 eV at most). VASP in our DFT code's place moved 7 barriers by 0.01 eV on average (0.3% of their size, and 0.02 eV at most), and 4 vacancies' formation energies by 0.01 eV on average (0.3% of their size, and 0.02 eV at most). The search can miss a lower path or form. Of 53 routes that a test searched again, twice as hard and with other potentials, 4 ended with a saddle or a resting form over 0.1 eV lower, and 2 with one that much higher, by up to 23% of the barrier. Binding energies are less sure in proportion. The denser mesh moved 7 of them by 0.03 eV on average (9% of their size, and 0.06 eV at most), and the larger cells moved 10 by 0.04 eV (10%, and 0.14 eV at most).", "host": {"name": "NbSi₂", "structure": "CrSi₂ type", "space_group": "P6_222 (180)", "r²SCAN lattice constants, Å": [4.795, 4.795, 6.582], "r²SCAN bulk modulus, GPa": 185, "supercell": "162 sites, at least 13.16 Å from their images", "formation energy, eV per atom": {"r²SCAN": -0.54, "PBEsol": -0.66, "RPBE": -0.53, "optB86b-vdW": -0.53}, "r²SCAN mean Bader charges, e": {"Nb": 0.9, "Si": -0.45}, "r²SCAN chemical potentials, in eV from the pure elements'": {"Nb-rich": {"Nb": 0.0, "Si": -0.8}, "Si-rich": {"Nb": -1.61, "Si": 0.0}}}, "values": {"migration barrier, eV": {"r²SCAN": 0.84, "PBEsol": 0.81, "RPBE": 0.77, "optB86b-vdW": 0.75}, "vacancy's formation energy, eV": {"against pure Si": {"r²SCAN": 2.43, "PBEsol": 2.77, "RPBE": 2.29, "optB86b-vdW": 2.43}, "Nb-rich": {"r²SCAN": 1.63, "PBEsol": 1.78, "RPBE": 1.5, "optB86b-vdW": 1.63}, "Si-rich": {"r²SCAN": 2.43, "PBEsol": 2.77, "RPBE": 2.29, "optB86b-vdW": 2.43}}, "activation energy with equilibrium vacancies, eV": {"Nb-rich": {"r²SCAN": 2.46, "PBEsol": 2.6, "RPBE": 2.26, "optB86b-vdW": 2.39}, "Si-rich": {"r²SCAN": 3.26, "PBEsol": 3.58, "RPBE": 3.05, "optB86b-vdW": 3.19}}, "binding energy of the lowest pair, eV": {"r²SCAN": 0.02, "PBEsol": -0.01, "RPBE": 0.02, "optB86b-vdW": -0.01}, "activation energy at a fixed concentration of vacancies, eV": {"r²SCAN": 0.83, "PBEsol": 0.82, "RPBE": 0.76, "optB86b-vdW": 0.76}, "r²SCAN binding energy of a pair 5.43 Å apart, eV": -0.06, "the path's highest hop that moves the guest": {"in which": "the guest moves 2.54 Å", "its top over the lowest pair, eV": {"r²SCAN": 0.82, "PBEsol": 0.81, "RPBE": 0.72, "optB86b-vdW": 0.75}}, "directions": "That barrier is for travel along [0 0 1] or any equivalent. A vacancy that goes further than 5.5 Å from the guest wasn't tried, and might open more directions at that barrier.", "migration barrier in all three dimensions (an upper bound), eV": {"r²SCAN": 0.89, "PBEsol": 0.87, "RPBE": 0.82, "optB86b-vdW": 0.78}, "agreement": "r²SCAN, PBEsol, RPBE and optB86b-vdW put the migration barrier from 0.75 to 0.84 eV, a spread of 11% of r²SCAN's value."}, "rates": {"about": "Each is log₁₀ of a rate in s⁻¹, as ν exp(−E/kT) with that functional's energy. ν is 4.9 THz, the frequency in a sine-shaped well of the limiting hop's r²SCAN height, length and mass. That leaves out the entropy and the number of equivalent hops, which can add two or more decades, and an error of 0.1 eV is 0.75 decades at 400 °C.", "one pair's passages over the highest saddle": {"100 °C": {"r²SCAN": 1.3, "PBEsol": 1.7, "RPBE": 2.2, "optB86b-vdW": 2.6}, "400 °C": {"r²SCAN": 6.4, "PBEsol": 6.6, "RPBE": 6.9, "optB86b-vdW": 7.1}, "800 °C": {"r²SCAN": 8.7, "PBEsol": 8.9, "RPBE": 9.0, "optB86b-vdW": 9.2}}}, "the lowest form, in r²SCAN": {"form": "The guest is on a site of Si, 0.01 Å from its centre. Empty site: Si (2.6 Å from the guest).", "guest's nearest atoms' distances, Å": {"Si": [2.51, 2.51, 2.78, 2.78, 3.12, 3.12], "Nb": [2.68, 2.68, 2.8, 2.8, 2.91]}, "guest's Bader charge, e": -0.06, "guest's Bader volume, Å³": 13.5, "guest's moment, μB": 0.0, "relaxation volume, Å³": 1.6, "atoms around the guest (x y z from it, Å)": "Si -0.02 -1.31 -2.14; Si -1.15 0.64 2.14; Nb 0.05 1.45 -2.25; Nb 1.28 -0.68 2.25; Si 2.46 -1.29 0.00; Si 0.12 2.78 0.00; Nb -2.38 1.48 0.00; Nb 0.09 -2.80 0.00; Nb 2.52 1.45 0.00; Si -1.15 -1.96 2.13; Si -2.28 -0.02 -2.13; Si 2.48 0.01 -2.17; Si 1.25 2.15 2.18"}, "the highest saddle, in r²SCAN": {"on a hop in which": "an atom of Si moves 2.45 Å", "that atom's nearest atoms' distances, Å": {"Si": [2.46, 2.91, 2.95], "Zn": [2.47], "Nb": [2.47, 2.48, 3.09]}, "guest's nearest atoms' distances, Å": {"Si": [2.47, 2.54, 2.66, 2.73, 2.73, 3.16], "Nb": [2.64, 2.67, 2.8, 2.84, 2.84]}, "guest's Bader charge, e": -0.12, "guest's Bader volume, Å³": 12.8, "guest's moment, μB": 0.0, "relaxation volume, Å³": 4.0, "atoms around the guest (x y z from it, Å)": "Si -2.11 -0.76 -1.04; Si -1.22 0.58 2.15; Nb 1.20 -0.73 2.23; Si -0.07 -1.41 -2.26; Nb -0.06 1.39 -2.28; Si 2.37 -1.34 -0.03; Si 0.03 2.73 -0.03; Nb 2.43 1.39 -0.03; Nb -0.04 -2.84 -0.04; Nb -2.44 1.45 0.04; Si -1.24 -2.00 2.11; Si 1.16 2.10 2.15; Si 2.39 -0.04 -2.21"}, "path": {"about": "Energies here are r²SCAN's with the quicker settings, over form A, which is the lowest with the final ones. These hops can be repeated without end, and each round advances the guest by 2.19 Å along [0 0 1] on average.", "forms": {"A": {"energy, eV": 0.0, "form": "The guest is on a site of Si, 0.01 Å from its centre. Empty site: Si (2.6 Å from the guest)."}, "B": {"energy, eV": 0.18, "form": "The guest is on a site of Si, 0.05 Å from its centre. Empty site: Si (3.2 Å from the guest)."}, "C": {"energy, eV": 0.11, "form": "The guest is on a site of Si, 0.07 Å from its centre. Empty site: Si (2.5 Å from the guest)."}}, "hops": [{"from": "A", "to": "B", "in which": "an atom of Si moves 2.45 Å", "top, eV": 0.82}, {"from": "B", "to": "C", "in which": "an atom of Si moves 2.55 Å", "top, eV": 0.65}, {"from": "C", "to": "C", "in which": "the guest moves 2.54 Å", "top, eV": 0.81}, {"from": "C", "to": "B", "in which": "an atom of Si moves 2.55 Å", "top, eV": 0.65}, {"from": "B", "to": "A", "in which": "an atom of Si moves 2.45 Å", "top, eV": 0.82}]}, "run_times": ["r²SCAN relaxation of the perfect supercell, in our DFT code (162 atoms): 75 s on 16 vCPUs (AMD EPYC).", "r²SCAN single points at the full cutoff, on the fine mesh with a search for lower electronic states, and on the coarse mesh, in our DFT code, 11 runs (161 to 162 atoms): 31 to 44 s each on one H100.", "single points in PBEsol, RPBE, optB86b-vdW, in our DFT code, 4 runs (161 to 162 atoms): 12 to 49 s each on one H100.", "relaxations of a reference crystal or molecule in each functional, in our DFT code, 8 runs (1 to 9 atoms): 5 to 38 s each on 8 vCPUs (AMD EPYC).", "a search for forms and paths with the learned potential PET-OMat-S 1.0, which only proposes structures (161 atoms): 575 s on 8 vCPUs (Intel Xeon).", "a stretch of the search for the lowest path, which is many r²SCAN relaxations and elastic bands, in our DFT code (161 atoms): 254 s on one H100.", "a search for single sites' forms with the learned potential PET-OMat-S 1.0, which only proposes structures, 2 runs (161 to 162 atoms): 66 to 357 s each on 4 vCPUs (AMD EPYC).", "r²SCAN relaxations of one site, in our DFT code, 2 runs (161 to 162 atoms): 196 to 742 s each on 8 vCPUs (AMD EPYC, AMD EPYC 9755)."]}